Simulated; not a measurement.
{"formula": "LaV2Al20", "space_group": "Fd-3m", "property": "sound speeds, the Debye temperature, and rough estimates of the thermal conductivity", "method": {"name": "Christoffel's equation for sound, starting from the crystal as relaxed in r²SCAN+D3", "program": "dft", "run_in": "r²SCAN+D3", "by_quantity": ["Debye temperature, longitudinal speed of sound, transverse speed of sound: r²SCAN+D3, from the elastic constants"], "in_general": "The elastic constants, from strained cells in the ground state's own method, give the speeds and the Debye temperature. Cahill's model gives the conductivity of a glass, and Slack's formula a rough one for the crystal, with no scattering calculated and the anharmonicity guessed from Poisson's ratio. In our test on 51 measured crystals, with r²SCAN's elastic constants, Slack's was typically off by a factor of 2.6, either way. The ground state's own program gives the stresses. Our own scripts fit the elastic constants to them, and apply the published formulas."}, "structure": {"origin_choice": 2, "cell": {"a": 14.404}, "sites": [["La", "8a", 0.125, 0.125, 0.125], ["V", "16d", 0.5, 0.5, 0.5], ["Al", "16c", 0, 0, 0], ["Al", "48f", 0.4875, 0.125, 0.125], ["Al", "96g", 0.0584, 0.0584, 0.3268]], "relaxed_in": "r²SCAN+D3", "starting_structure": "a measured one from the Crystallography Open Database"}, "values": {"longitudinal_sound_speed_of_a_polycrystal_in_km/s": 7.5, "shear_sound_speed_of_a_polycrystal_in_km/s": 4.49, "Debye_mean_of_the_sound_speeds_in_km/s": 4.96, "highest_sound_speed_in_any_direction_in_km/s": 7.65, "lowest_sound_speed_in_any_direction_in_km/s": 4.24, "acoustic_impedance_of_a_polycrystal_in_MRayl": 26.0, "Debye_temperature_from_the_elastic_constants_in_K": 583, "least_lattice_thermal_conductivity_at_300_K_by_Cahill's_model_in_W/(m_K)": 1.16, "lattice_thermal_conductivity_at_300_K_by_Slack's_formula_in_W/(m_K)": null}, "notes_on_the_results": {"notes": ["Sound, from the elastic constants by the DFT code's r²SCAN+D3: in a polycrystal 7.50 km/s lengthwise and 4.49 in shear, from a bulk modulus of 102 GPa, a shear modulus of 69.9 GPa and a density of 3.47 g/cm³. Its acoustic impedance is 26.0 MRayl.", "The three waves' speeds in km/s are 7.31, 4.66 and 4.66 along a. Over all directions they range from 4.24 to 7.65.", "Debye temperature: 583 K, from a mean speed of 4.96 km/s, which is over the single crystal's directions and weights the slowest waves most.", "Cahill's model gives 1.16 W/(m K) at 300 K for the conductivity that its lattice would have as a glass, which is roughly the least that it could have.", "In r²SCAN+D3 it is a metal, whose electrons carry and scatter heat, so Slack's estimate is left out."]}, "run_times": {"this_calculation": ["r²SCAN+D3 relaxation in a fixed cell for the elastic constants, 2 runs (46 atoms, 7×7×7 k-mesh, 4 steps): 93 s to 1.9 min each on 16 vCPUs (AMD EPYC)."]}}